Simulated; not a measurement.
{"formula": "V2Co2GaSb", "space_group": "I-42d", "property": "Mössbauer parameters", "of": {"nucleus": "121Sb"}, "method": {"name": "r²SCAN", "program": "dft", "known_error": "In our tests its isomer shifts missed 16 measured ones by 0.5 mm/s on average, and its quadrupole couplings missed 83 measured ones of various elements, three of them Sb's, by 10% in the median."}, "notes": ["The parameters are for atoms at rest. Velocities are for the γ ray of 37.13 keV. The coupling is eQVzz, for the ground level's tabulated quadrupole moment Q of −543 mb (Stone, IAEA, INDC(NDS)-0833, 2021).", "The isomer shift is against InSb, from the density at the nucleus by a straight line that is fitted to the measured shifts of 16 sites. In our tests that line put InSb itself at +0.47 mm/s, and not at zero. How well it ranks similar crystals hasn't been tested.", "Spin–orbit coupling is left out, which can move the gradients at and beside Sb. In our tests it moved some heavy elements' by next to nothing, and Bi's in Bi₂Se₃ by over half.", "The remaining notes are on the crystal's structure and ground state.", "r²SCAN puts the magnetic metals Cr, Fe and Co too low in energy beside many of their compounds, so one that has been made can seem unstable, most of all where that element is among its competing phases.", "In an intermetallic compound, boride, carbide or silicide of a transition metal, the gap in r²SCAN can be too wide as well as too narrow."], "values": {"sites": {"Sb": {"isomer_shift_mm_per_s": 3.02, "quadrupole_coupling_mm_per_s": -1.22, "Vzz_1e21_V_per_m2": 2.78, "asymmetry": 0, "Vzz_axis": "along c"}}}, "structure": {"cell": {"a": 5.632, "c": 11.236}, "sites": [["V", "8c", 0, 0, 0.2418], ["Co", "8d", 0.2421, 0.25, 0.125], ["Ga", "4a", 0, 0, 0], ["Sb", "4b", 0, 0, 0.5]], "relaxed_in": "r²SCAN", "starting_structure": "a calculated one from the Open Quantum Materials Database"}, "ground_state": {"method": "r²SCAN", "program": "dft", "energy_above_hull_meV_per_atom": 82, "magnetic_order": "none"}, "notes_on_the_results": {"notes": ["By Löwdin's projections, Sb's valence shell holds 1.53 s and 3.74 p electrons, of which the p orbital along the axis of Vzz holds 1.25 electrons, and the two across it 1.25 each on average. These counts move charge from anions to cations, so they compare only between sites with like neighbours, and to about 0.03 electron. In our tests an imbalance of under 0.2 electron followed the gradient poorly. In a few test crystals an s electron was worth about −19 mm/s of shift, and a p electron +1."]}, "run_times": {"this_property": ["r²SCAN single point with electric field gradients (12 atoms, 200 k-points): 19 s on 4 vCPUs (AMD EPYC).", "r²SCAN single point (12 atoms, 200 k-points): 27 s on 4 vCPUs (AMD EPYC).", "Together these used 3.1 vCPU-minutes."]}}